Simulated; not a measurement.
{"formula": "Y7Ru2Bi2", "space_group": "Imm2", "property": "electric field gradients and quadrupole couplings", "method": {"name": "r²SCAN", "program": "dft", "known_error": "In our tests on 74 crystals, none a known magnet or with a U, 83 quadrupole couplings lay typically 10% from the measured ones, but small ones can be far off, and in four salts with nearly degenerate d orbitals Fe's Mössbauer splittings were mostly 1.6 to 3 times too large."}, "notes": ["The gradients are for atoms at rest. Vzz is the tensor's principal value of largest size. A coupling is the size of eQVzz/h, for the isotope's tabulated quadrupole moment Q (Stone, IAEA, INDC(NDS)-0833, 2021, and for Bi arXiv:2503.19488). A site's number counts its element's sites in the structure's order. The gradients are calculated with harder PAW data than usual, which can change the gradients at elements other than Bi by about a tenth.", "Spin–orbit coupling is left out, which can move the gradients at and beside Bi. In our tests it moved some heavy elements' by next to nothing, and Bi's in Bi₂Se₃ by over half.", "The gradients are those of the magnetic state, whose order, uneven filling of the orbitals or slight distortion can give a site a gradient or an asymmetry that the structure's symmetry forbids. Where it makes a site's atoms differ, the largest is given. An NQR line leaves out the hyperfine field of that order, which would split it.", "The remaining notes are on the crystal's structure and ground state.", "r²SCAN can give a metal moments that are too large, or that the real one lacks, and can choose the wrong order."], "caution": "Some of these results are doubtful; see the notes after them.", "values": {"sites": {"Y1": {"Vzz_1e21_V_per_m2": -2.92, "asymmetry": 0.93}, "Y2": {"Vzz_1e21_V_per_m2": 4.84, "asymmetry": 0.7}, "Y3": {"Vzz_1e21_V_per_m2": 1.81, "asymmetry": 0.92}, "Y4": {"Vzz_1e21_V_per_m2": 3.54, "asymmetry": 0.01}, "Ru": {"Vzz_1e21_V_per_m2": -6.53, "asymmetry": 0.67, "isotope": "101Ru", "quadrupole_coupling_size_MHz": 72.7, "highest_NQR_line_MHz": 20.3}, "Bi1": {"Vzz_1e21_V_per_m2": 13.4, "asymmetry": 0.55, "Vzz_axis": "along b", "isotope": "209Bi", "quadrupole_coupling_size_MHz": 137, "highest_NQR_line_MHz": 22.3}, "Bi2": {"Vzz_1e21_V_per_m2": -13.7, "asymmetry": 0.68, "Vzz_axis": "along a", "isotope": "209Bi", "quadrupole_coupling_size_MHz": 140, "highest_NQR_line_MHz": 22.4}}}, "structure": {"cell": {"a": 4.059, "b": 15.873, "c": 9.402}, "sites": [["Y", "2a", 0, 0, 0], ["Y", "4d", 0, 0.1305, 0.4122], ["Y", "4d", 0, 0.314, 0.6181], ["Y", "4d", 0, 0.3511, 0.257], ["Ru", "4d", 0, 0.2415, 0.9301], ["Bi", "2a", 0, 0, 0.6668], ["Bi", "2b", 0, 0.5, 0.7561]], "relaxed_in": "r²SCAN", "starting_structure": "a calculated one from the Alexandria database"}, "ground_state": {"method": "r²SCAN", "program": "dft", "energy_above_hull_meV_per_atom": 82, "magnetic_order": "antiferromagnetic"}, "notes_on_the_results": {"notes": ["By Löwdin's projections, Bi1's p orbital along the axis of Vzz holds 1.27 electrons, and the two across it 1.33 each on average; Bi2's p orbital along the axis of Vzz holds 1.33 electrons, and the two across it 1.29 each on average. These counts move charge from anions to cations, so they compare only between sites with like neighbours, and to about 0.03 electron. In our tests an imbalance of under 0.2 electron followed the gradient poorly.", "At Y1, Y2, Y3, Y4 and Ru, a coarser mesh of k-points may change the gradient by up to a quarter, or by 0.04 × 10²¹ V/m² where it is small.", "Where the asymmetry is near 1, Vzz's sign and axis say little."]}, "run_times": {"this_property": ["r²SCAN single point with electric field gradients, 2 runs (22 atoms, spin-polarised, 800 eV cutoff): 6.3 min (144 k-points) and 23 min (300 k-points) on 16 vCPUs (AMD EPYC).", "r²SCAN single point (22 atoms, 144 k-points, spin-polarised): 2.8 min on 16 vCPUs (AMD EPYC).", "Together these used 8.6 vCPU-hours."]}}